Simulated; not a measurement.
{"formula": "Zr4O5N2", "space_group": "I4cm", "property": "large polarons", "method": {"name": "r²SCAN, by Fröhlich's model and Feynman's solution of it, from the band masses, the Born charges and the vibrations at Γ", "program": "dft", "known_error": "In our tests on six simple semiconductors and halides, the electrons' coupling lay within 20% of the value that follows from measurements in five (listed by Devreese, arXiv:cond-mat/0004497) and was half of it in CuCl (whose measured phonon we took from memory), and holes, edges of d or f bands and compounds of Pb, Bi or Po weren't tested."}, "notes": ["Masses are in electron masses, at the polar phonons' energy from each band edge, and α is the Fröhlich coupling. The model leaves out short-range forces, which can trap a carrier whatever its α.", "Here k is in the reciprocal vectors of the cell that is given.", "The remaining notes are on the crystal's structure and ground state.", "The gap in r²SCAN is typically 20 to 30% too narrow, by our tests."], "caution": "The crystal's structure or ground state is in some doubt; see the notes after the results.", "structure": {"cell": {"a": 10.21, "c": 10.089}, "sites": [["Zr", "4a", 0, 0, 0], ["Zr", "4b", 0.5, 0, 0.0346], ["Zr", "8c", 0.229, 0.729, 0.0233], ["Zr", "16d", 0.0297, 0.2443, 0.2508], ["O", "8c", 0.122, 0.622, 0.1802], ["O", "16d", 0.1036, 0.137, 0.6262], ["O", "16d", 0.1169, 0.1495, 0.8808], ["N", "8c", 0.1105, 0.6105, 0.8914], ["N", "8c", 0.1365, 0.6365, 0.6127]], "relaxed_in": "r²SCAN", "starting_structure": "a calculated one from the Materials Project"}, "values": {"electron_frohlich_coupling": 1.58, "electron_polaron_binding_meV": 129, "electron_polaron_mass_m_e": 1.2, "hole_frohlich_coupling": 2.52, "hole_polaron_binding_meV": 208, "hole_polaron_mass_m_e": 3.8, "mean_longitudinal_polar_phonon_meV": 80}, "ground_state": {"method": "r²SCAN", "program": "dft", "energy_above_hull_meV_per_atom": 1, "magnetic_order": "none"}, "notes_on_the_results": {"notes": ["ε∞ is 5.98 and ε₀ is 26.9, and 1/ε∞ − 1/ε₀, as a mean over directions, is 0.130. The longitudinal polar modes that screen most lie between 68 and 92 meV.", "Electrons, at Γ: the conductivity mass is 0.87, and α uses ⟨√m⟩² = 0.85. Summed over the polar modes, α is 1.58, and with a mean phonon of 80 meV the length √(ħ/2mω) is 7.5 Å. The polaron is bound by 129 meV, and its mass is 1.2.", "Holes, at the zone-boundary point k = (1, 0, 0): the conductivity mass is 2.0, and α uses ⟨√m⟩² = 2.1, over 2 bands. Summed over the polar modes, α is 2.52, and with a mean phonon of 80 meV the length √(ħ/2mω) is 4.7 Å. The polaron is bound by 208 meV, and its mass is 3.8. With the band's anisotropy, the coupling adds to the polaron's mass, to first order, as α = 3.19 would in a round band. The bands' mixing, which is left out, would make the polaron heavier. By direction and band, the masses run from about 0.94 to 8.7 or more, so one mass stands for them only roughly. So heavy a carrier, with so short a length, may really be a small polaron, which this model doesn't describe.", "Each band within 0.12 eV of an edge is calculated out to 0.4 Å⁻¹ from it, and interpolated smoothly between the calculated directions. The conductivity mass is from the carriers' mean squared speed in those bands, by Boltzmann's weights. Their kT is set to two fifths of the phonons' energy, so that a parabolic band's current would be carried at that energy.", "For the coupling and the range of masses, a band is taken as a parabola in each direction, which understates α and the polaron's mass where it flattens further out. Where it doesn't reach the phonons' energy, the parabola is fitted where it comes nearest to that, and is rough. In the coupling, a split-off band counts by its Boltzmann factor at 300 K, or is left out if it's over 0.04 eV away and flat in some direction. A polaron's mass is the conductivity mass times the factor that Feynman's whole solution gives for the ellipsoid that best fits its band.", "The remaining notes are on the crystal's structure and ground state.", "Learned potentials relaxed some other structures of this formula and put them higher, and DFT didn't calculate them, so one may still be lower."]}, "run_times": {"this_property": ["r²SCAN DFPT Γ-point phonons, permittivity and Born charges with their ground state (44 atoms, 3×3×3 k-mesh, further k-points of its own for the field's response): 6.0 min on 4 vCPUs (AMD EPYC 9R45).", "r²SCAN single point with band energies, 2 runs (44 atoms, 3×3×3 k-mesh, bands at 49 k-points): 21 to 31 s each on 16 vCPUs (AMD EPYC).", "r²SCAN single point with band energies (44 atoms, 3×3×3 k-mesh, bands at 169 k-points): 2.1 min on 16 vCPUs (Intel Xeon).", "Together these used 72 vCPU-minutes."]}}